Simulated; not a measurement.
{"formula": "Ti2Fe2CoIrAl2", "space_group": "P-4m2", "property": "orbital make-up of the electronic states", "method": {"name": "r²SCAN, with Löwdin's projections of the states", "program": "our DFT code", "known_error": "In our tests on 61 crystals, our DFT code and VASP agreed within 0.05 eV on a centre and 1 point on a share nine times in ten, but another choice of orbitals often changes a share by 10 to 60% of itself, and typically moves a centre by 0.1 eV, or by 0.3 for an early metal's d and 0.7 for a metal's p."}, "notes": ["Our DFT code projects the states on free atoms' orbitals, made orthogonal by Löwdin's method, and our own script averages over energy, so counts and shares are approximate.", "A shell's centre is the mean energy of the middle 80% of its filled states, over all its element's atoms, and its marks are the means around their 10% and 90% points. Its count includes its share of the bonds, so a formally empty shell has one too.", "Energies are from the valence-band top, and states are counted down to −12 eV, or −17 for Ti 3d and Al 3p. A shell may have gaps between its marks, so its centre is a mean and needn't be a level. Weight in a distant band can pull a mark far out, and the centre too.", "The shares of the highest filled and the lowest empty state are means over any states that are degenerate with them. Those within 0.3 eV can differ, since a flatter band nearby can outweigh that state.", "The rest of the states lies in shells that aren't named, such as most elements' outer s, or in no orbital, as between the atoms. Most metals' empty p shells aren't projected on, so their neighbours' counts and shares take in part of that weight.", "These states are calculated without spin–orbit coupling, which would split Ir 5d.", "The remaining notes are on the crystal's structure and ground state.", "r²SCAN puts the magnetic metals Cr, Fe and Co too low in energy beside many of their compounds, so one that has been made can seem unstable, most of all where that element is among its competing phases.", "In an intermetallic compound, boride, carbide or silicide of a transition metal, the gap in r²SCAN can be too wide as well as too narrow."], "values": {"filled_shells": {"Ti 3d": {"electrons_per_atom": 2.9, "centre_eV": -2.55, "lower_mark_eV": -5.2, "upper_mark_eV": -1.0}, "Fe 3d": {"electrons_per_atom": 7.1, "centre_eV": -1.53, "lower_mark_eV": -3.5, "upper_mark_eV": -0.8}, "Co 3d": {"electrons_per_atom": 7.9, "centre_eV": -2.13, "lower_mark_eV": -3.3, "upper_mark_eV": -1.0}, "Ir 5d": {"electrons_per_atom": 8.0, "centre_eV": -3.76, "lower_mark_eV": -5.5, "upper_mark_eV": -1.6}, "Al 3p": {"electrons_per_atom": 2.5, "centre_eV": -3.58, "lower_mark_eV": -6.1, "upper_mark_eV": -1.2}}, "shares_within_0.3_eV_of_the_valence_band_top_percent": {"Fe 3d": 39, "Ti 3d": 29, "Co 3d": 11, "Ir 5d": 8, "Al 3p": 3, "the rest": 9}, "shares_within_0.3_eV_of_the_conduction_band_bottom_percent": {"Fe 3d": 42, "Co 3d": 40, "Ti 3d": 10, "Al 3p": 4, "Ir 5d": 1, "the rest": 3}, "shares_of_the_highest_filled_state_percent": {"Fe 3d": 38, "Ti 3d": 34, "Ir 5d": 10, "Co 3d": 6, "the rest": 11}, "shares_of_the_lowest_empty_state_percent": {"Fe 3d": 51, "Co 3d": 45, "Ti 3d": 3}}, "structure": {"cell": {"a": 4.141, "c": 5.865}, "sites": [["Ti", "2g", 0, 0.5, 0.2421], ["Fe", "1a", 0, 0, 0], ["Fe", "1c", 0.5, 0.5, 0.5], ["Co", "1b", 0.5, 0.5, 0], ["Ir", "1d", 0, 0, 0.5], ["Al", "2g", 0, 0.5, 0.7546]], "relaxed_in": "r²SCAN", "starting_structure": "a calculated one from the Open Quantum Materials Database"}, "ground_state": {"method": "r²SCAN", "program": "our DFT code", "energy_above_hull_meV_per_atom": 11, "magnetic_order": "none"}, "run_times": {"this_property": ["Our DFT code, r²SCAN single point with density of states (8 atoms, 245 k-points, 1,960-point k-mesh for the density of states): 45 s on 4 vCPUs (AMD EPYC)."]}}